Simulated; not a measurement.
{"formula": "TiRhGa", "space_group": "P6_3/mmc", "property": "magnetic moments under pressure", "method": {"name": "r²SCAN, from cells of slightly less and more volume with the shape and atoms relaxed, at 0 K", "program": "dft", "known_error": "In our tests of r²SCAN on three strongly magnetic metals, the net moment's fall with pressure was within 12% of the measured one in two of them, but three times too small in YFe₂, and in 29 crystals whose d ln m/d ln V was 1 or more, another meta-GGA found no magnetic order in half, and typically differed by a factor of two in the rest."}, "caution": "The crystal's structure or ground state is in some doubt; see the notes after the results.", "structure": {"cell": {"a": 4.371, "c": 5.271}, "sites": [["Ti", "2a", 0, 0, 0], ["Rh", "2c", "1/3", "2/3", 0.25], ["Ga", "2d", "1/3", "2/3", 0.75]], "relaxed_in": "r²SCAN", "starting_structure": "a calculated one from the Open Quantum Materials Database"}, "values": {"log_moment_slope_with_log_volume": 2.76, "hydrostatic_bulk_modulus_GPa": 175}, "ground_state": {"method": "r²SCAN", "program": "dft", "energy_above_hull_meV_per_atom": 19, "magnetic_order": "antiferromagnetic"}, "notes_on_the_results": {"notes": ["With 2% less and more volume (steps of 0.02 in ln V), and the shape and atoms relaxed, in the same magnetic order, the pressure changes by +3.65 and −3.33 GPa, which is a bulk modulus of 175 GPa. Each 1% of volume changes a by 0.28% and c by 0.44%.", "The integral of the spin density's size, which is 0.15 μB per atom, changes by −5.72% when squeezed and by +5.33% when stretched, so d ln m/d ln V is 2.76.", "The remaining notes are on the crystal's structure and ground state.", "Another structure of this formula, one built by analogy with a form of HfRhGa, in space group P-62m, lies 16 meV per atom below the crystal.", "Only some starts reach its moments, and DFT often gives such a metal moments that the real one lacks, so this one's may not be real.", "In its magnetic order, a distortion shifts atoms by up to 0.02 Å, which is averaged out in the structure that is given."]}, "run_times": {"this_property": ["r²SCAN relaxation in a fixed cell, 6 runs (12 atoms, 540 k-points, spin-polarised): from 40 s (1 step) to 2.2 min (3 steps) on 16 vCPUs (Intel Xeon), summing to 9.8 min."]}}